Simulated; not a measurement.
{"material": "Cr₃Ge on ZnS(110)", "family": "metallic compounds on III–V and II–VI semiconductors", "design": {"semiconductor": "ZnS", "face": "(110)", "contact": "Cr3Ge"}, "name": "Cr₃Ge on ZnS(110)", "semiconductor": "ZnS", "semiconductor_face": "(110)", "contact": "Cr3Ge", "contact_structure": "A15", "contact_space_group": "Pm-3n", "spin": "none, so any magnetic order is left out", "terminating_element": null, "segregated_element": null, "method": "Periodic cells of alternating semiconductor and contact, each with two interfaces and its own orientation of the contact, which takes the strain. The learned potential PET-MAD chose each cell's endings and arrangement. Our DFT code then relaxed all but the semiconductor's middle in r²SCAN (PAW, 480 eV). A barrier joins r²SCAN's Fermi level to the bulk's HSE06 band edges through the electrostatic potential in that middle, with spin–orbit coupling in the valence edge. It and the interface energy are means of the cell's two interfaces. The interface energy is against the bulk semiconductor and the strained contact, whose strain energy is the learned potential's, at the chemical potentials given, which are in the middle of any range that is left free, and against the pure element for any added atoms. That with no reservoir has each cell at the potentials that favour it least, of those that the two crystals allow. A relaxation has settled once its forces are under 0.12 eV/Å and the next step promises under 0.03 eV, or once they are under 0.35 eV/Å and two steps have gained under 0.03 eV.", "check_against_measurements": {"summary": "This method failed its comparison with measurements on such contacts. Against 47 published barriers of cleanly laid contacts on III–V crystals, nearly all pure metals and two on an antimony-covered face, it was 0.30 eV off (root mean square), and 0.19 eV too low on average. The difference between two contacts on one crystal was 0.22 eV off, which is worse than the 0.17 eV of predicting none, though the difference between two semiconductors under one metal did beat that. These compounds, the ordered alloys and interface energies are unchecked. So these values are this method's, and aren't known to be a real contact's.", "properties": {}}, "notes": ["with one cell, the barrier is that of the arrangement found, and another search could give a different one", "every interface is clean and at 0 K; the search lets the outer 3 to 4 Å of each crystal mix, which for a reactive metal can take up most or all of the contact, as that may be only 11 Å thick", "the search is short and can miss the lowest arrangement, and the barriers have no image lowering or band bending", "the k-mesh is shifted to leave out the zone's centre, so states at a band's very edge aren't sampled; a negative barrier means that the Fermi level lies in the band, and its size is rough", "VASP supplied the band edges' small steps from the k-mesh to the true extrema, and the spin–orbit shift", "the comparison with measurements above has no II–VI crystal; in a separate one, electron barriers on ZnS, ZnTe and CdTe were nearly 0.4 eV too low"], "caution": "Some of these results are doubtful; see the notes after them.", "electron_barrier_eV": 1.32, "hole_barrier_eV": 2.04, "hse06_band_gap_eV": 3.36, "interface_energy_J_per_m2": 1.7, "interface_energy_with_no_reservoir_J_per_m2": 2.39, "values_are": "means over the cells", "cells_without_a_result": 0, "barrier_standard_error_eV": 0.24, "barrier_standard_error_is": "from the difference between a cell's two interfaces", "chemical_potentials_against_the_elements_eV": {"Zn": -0.98, "S": -0.98, "Cr": -0.07, "Ge": -0.22}, "cells": [{"contact_face": "(110)", "contact_strains_percent": [2.6, 2.6], "area_angstrom2": 61.6, "formula": "Cr53Ge16S39Zn34", "electron_barrier_eV": 1.32, "hole_barrier_eV": 2.04, "interface_energy_J_per_m2": 1.7, "rough_electron_barriers_at_the_semiconductors_upper_and_lower_faces_from_the_field_in_its_middle_eV": [1.55, 1.08], "k_mesh": [4, 4, 1], "largest_force_eV_per_angstrom": 0.082, "relaxation_settled": true, "thickest_mixed_layer_angstrom": 0.0, "contact_atoms": 69, "contact_atoms_over_3.6_angstrom_from_the_semiconductors": 46, "structure_from_the_learned_potential": {"lattice_angstrom": [[3.81, 5.388, 0.0], [-7.62, 5.388, 0.0], [-1.857, -1.417, 37.464]], "species": ["Cr", "Cr", "Cr", "Cr", "Cr", "Cr", "Cr", "Cr", "Ge", "Ge", "Ge", "Ge", "Cr", "Cr", "Cr", "Cr", "Cr", "Cr", "Cr", "Cr", "S", "Zn", "S", "S", "S", "S", "Zn", "Zn", "S", "Zn", "Zn", "Zn", "Zn", "S", "S", "S", "S", "S", "S", "Zn", "Zn", "Zn", "S", "S", "S", "Zn", "Zn", "Zn", "S", "S", "S", "Zn", "Zn", "Zn", "S", "S", "S", "Zn", "Zn", "Zn", "S", "S", "S", "Zn", "Zn", "Zn", "S", "S", "S", "Zn", "Zn", "Zn", "S", "S", "S", "Zn", "Zn", "Zn", "S", "S", "S", "Zn", "Zn", "Zn", "Zn", "Zn", "S", "Zn", "S", "S", "S", "S", "S", "Cr", "Cr", "Cr", "Cr", "Cr", "Cr", "Cr", "Cr", "Cr", "Ge", "Ge", "Ge", "Ge", "Cr", "Cr", "Cr", "Cr", "Cr", "Cr", "Cr", "Cr", "Cr", "Cr", "Cr", "Cr", "Ge", "Ge", "Ge", "Ge", "Cr", "Cr", "Cr", "Cr", "Cr", "Cr", "Cr", "Cr", "Cr", "Cr", "Cr", "Cr", "Ge", "Ge", "Ge", "Ge", "Cr", "Cr", "Cr", "Cr"], "cartesian_positions_angstrom": [[-1.777, 5.816, -15.634], [-3.732, 7.148, -15.586], [2.051, 3.165, -15.54], [0.174, 4.535, -15.553], [-4.23, 4.502, -14.836], [0.614, 7.093, -14.785], [-3.227, 9.848, -14.73], [-0.331, 1.891, -14.73], [-1.757, 7.771, -14.148], [-1.861, 3.867, -14.087], [-5.639, 6.522, -13.88], [2.14, 5.296, -13.778], [0.611, 3.318, -13.44], [-4.128, 8.508, -13.29], [-0.432, 5.751, -13.154], [-3.147, 5.934, -13.098], [-5.689, 4.307, -12.64], [-3.6, 2.835, -12.622], [-1.778, 2.085, -12.265], [-2.152, 7.436, -11.757], [-0.314, 3.943, -11.444], [-5.776, 7.863, -11.379], [-3.862, 4.668, -11.359], [-3.543, 9.172, -11.151], [1.907, 6.694, -9.876], [-1.818, 6.781, -9.544], [0.031, 5.364, -9.576], [-3.852, 10.78, -9.456], [-5.768, 6.763, -9.398], [-3.773, 5.569, -9.242], [-1.888, 2.623, -7.837], [-1.895, 8.122, -7.632], [1.873, 2.755, -7.536], [-0.031, 4.05, -7.651], [-3.82, 9.442, -7.57], [-3.768, 4.015, -7.586], [-1.902, 6.753, -5.732], [-5.706, 6.725, -5.699], [-1.914, 1.373, -5.807], [-3.783, 5.387, -5.686], [-7.638, 5.414, -5.68], [-0.005, 5.39, -5.721], [-3.81, 4.041, -3.81], [-3.81, 9.429, -3.81], [0.0, 4.041, -3.81], [-1.905, 8.082, -3.81], [-5.715, 8.082, -3.81], [-1.905, 2.694, -3.81], [-1.905, 6.735, -1.905], [-5.715, 6.735, -1.905], [-1.905, 1.347, -1.905], [-3.81, 5.388, -1.905], [-3.81, 10.776, -1.905], [0.0, 5.388, -1.905], [-3.81, 4.041, 0.0], [-3.81, 9.429, 0.0], [0.0, 4.041, 0.0], [-1.905, 8.082, 0.0], [-5.715, 8.082, 0.0], [-1.905, 2.694, 0.0], [-1.905, 6.735, 1.905], [-5.715, 6.735, 1.905], [-1.905, 1.347, 1.905], [-3.81, 5.388, 1.905], [-7.62, 5.388, 1.905], [0.0, 5.388, 1.905], [-3.81, 4.041, 3.81], [-3.81, 9.429, 3.81], [0.0, 4.041, 3.81], [-1.905, 8.082, 3.81], [-5.715, 8.082, 3.81], [-1.905, 2.694, 3.81], [-1.914, 6.763, 5.8], [-5.711, 6.748, 5.721], [-1.9, 1.342, 5.697], [-3.812, 5.391, 5.725], [-7.605, 5.392, 5.692], [-0.012, 5.412, 5.69], [-0.021, 4.037, 7.562], [-3.774, 9.415, 7.586], [-3.833, 4.037, 7.633], [-5.705, 8.135, 7.61], [-1.941, 2.682, 7.615], [-1.894, 8.032, 7.82], [-0.07, 0.239, 9.215], [0.072, 5.48, 9.351], [-5.634, 6.752, 9.499], [-3.764, 5.328, 9.553], [1.868, 6.862, 9.54], [-1.883, 6.671, 9.846], [0.324, 3.801, 11.138], [-3.755, 9.981, 11.31], [-4.146, 3.92, 11.426], [-5.906, 7.406, 11.686], [-1.629, 7.388, 12.166], [0.296, 5.646, 12.556], [-3.564, 8.116, 12.567], [2.051, 4.387, 12.612], [-6.841, 5.88, 13.036], [-4.346, 5.69, 13.024], [-0.258, 3.135, 13.246], [-3.15, 3.099, 13.259], [-1.816, 5.181, 13.759], [2.182, 6.514, 13.905], [-1.803, 9.149, 14.029], [-5.541, 7.782, 14.097], [-0.258, 7.144, 14.643], [-3.166, 7.065, 14.74], [0.581, 4.436, 14.761], [-4.167, 9.824, 14.803], [-3.611, 4.428, 15.491], [-1.717, 3.12, 15.525], [-5.542, 5.759, 15.562], [0.172, 1.712, 15.581], [-5.046, 8.5, 16.389], [-1.273, 5.72, 16.328], [-2.224, 8.43, 16.36], [1.631, 5.801, 16.376], [-3.65, 6.442, 17.126], [0.189, 3.736, 17.153], [-3.608, 10.482, 17.157], [0.161, 7.794, 17.091], [-5.05, 4.421, 17.9], [-1.273, 1.703, 17.889], [-6.018, 7.108, 17.936], [-2.194, 4.439, 17.856], [-3.64, 8.458, 18.718], [0.182, 5.774, 18.709], [-1.727, 7.108, 18.692], [2.08, 4.43, 18.729], [-6.969, 5.765, 19.544], [-3.168, 3.052, 19.51], [-4.127, 5.748, 19.493], [-0.279, 3.093, 19.558], [-1.728, 9.132, 20.272], [2.089, 6.452, 20.318], [-5.523, 7.787, 20.316], [-1.745, 5.098, 20.268], [-3.141, 7.141, 21.043], [0.627, 4.386, 21.084], [-4.094, 9.839, 21.09], [-0.295, 7.104, 21.026]]}, "structure_relaxed_in_r2scan": {"lattice_angstrom": [[3.81, 5.388, 0.0], [-7.62, 5.388, 0.0], [-1.866, -1.357, 37.484]], "species": ["Cr", "Cr", "Cr", "Cr", "Cr", "Cr", "Cr", "Cr", "Ge", "Ge", "Ge", "Ge", "Cr", "Cr", "Cr", "Cr", "Cr", "Cr", "Cr", "Cr", "S", "Zn", "S", "S", "S", "S", "Zn", "Zn", "S", "Zn", "Zn", "Zn", "Zn", "S", "S", "S", "S", "S", "S", "Zn", "Zn", "Zn", "S", "S", "S", "Zn", "Zn", "Zn", "S", "S", "S", "Zn", "Zn", "Zn", "S", "S", "S", "Zn", "Zn", "Zn", "S", "S", "S", "Zn", "Zn", "Zn", "S", "S", "S", "Zn", "Zn", "Zn", "S", "S", "S", "Zn", "Zn", "Zn", "S", "S", "S", "Zn", "Zn", "Zn", "Zn", "Zn", "S", "Zn", "S", "S", "S", "S", "S", "Cr", "Cr", "Cr", "Cr", "Cr", "Cr", "Cr", "Cr", "Cr", "Ge", "Ge", "Ge", "Ge", "Cr", "Cr", "Cr", "Cr", "Cr", "Cr", "Cr", "Cr", "Cr", "Cr", "Cr", "Cr", "Ge", "Ge", "Ge", "Ge", "Cr", "Cr", "Cr", "Cr", "Cr", "Cr", "Cr", "Cr", "Cr", "Cr", "Cr", "Cr", "Ge", "Ge", "Ge", "Ge", "Cr", "Cr", "Cr", "Cr"], "cartesian_positions_angstrom": [[-1.74, 5.816, -15.666], [-3.686, 7.138, -15.594], [2.07, 3.136, -15.582], [0.217, 4.503, -15.58], [-4.153, 4.478, -14.84], [0.65, 7.104, -14.806], [-3.226, 9.804, -14.747], [-0.303, 1.865, -14.768], [-1.698, 7.766, -14.142], [-1.796, 3.878, -14.111], [-5.617, 6.485, -13.923], [2.131, 5.257, -13.857], [0.63, 3.293, -13.437], [-4.138, 8.476, -13.274], [-0.376, 5.747, -13.154], [-3.106, 5.938, -13.111], [-5.781, 4.26, -12.623], [-3.483, 2.883, -12.603], [-1.793, 2.06, -12.293], [-2.18, 7.462, -11.774], [-0.301, 3.934, -11.438], [-5.802, 7.911, -11.352], [-3.913, 4.729, -11.37], [-3.602, 9.172, -11.121], [1.889, 6.715, -9.868], [-1.82, 6.758, -9.527], [0.034, 5.349, -9.575], [-3.879, 10.803, -9.429], [-5.782, 6.768, -9.385], [-3.785, 5.56, -9.242], [-1.895, 2.631, -7.83], [-1.904, 8.116, -7.638], [1.868, 2.757, -7.522], [-0.035, 4.05, -7.634], [-3.824, 9.439, -7.558], [-3.78, 4.016, -7.572], [-1.905, 6.754, -5.728], [-5.71, 6.724, -5.69], [-1.918, 1.374, -5.798], [-3.788, 5.391, -5.686], [-7.641, 5.418, -5.677], [-0.009, 5.394, -5.718], [-3.81, 4.041, -3.81], [-3.81, 9.429, -3.81], [0.0, 4.041, -3.81], [-1.905, 8.082, -3.81], [-5.715, 8.082, -3.81], [-1.905, 2.694, -3.81], [-1.905, 6.735, -1.905], [-5.715, 6.735, -1.905], [-1.905, 1.347, -1.905], [-3.81, 5.388, -1.905], [-3.81, 10.776, -1.905], [0.0, 5.388, -1.905], [-3.81, 4.041, 0.0], [-3.81, 9.429, 0.0], [0.0, 4.041, 0.0], [-1.905, 8.082, 0.0], [-5.715, 8.082, 0.0], [-1.905, 2.694, 0.0], [-1.905, 6.735, 1.905], [-5.715, 6.735, 1.905], [-1.905, 1.347, 1.905], [-3.81, 5.388, 1.905], [-7.62, 5.388, 1.905], [0.0, 5.388, 1.905], [-3.81, 4.041, 3.81], [-3.81, 9.429, 3.81], [0.0, 4.041, 3.81], [-1.905, 8.082, 3.81], [-5.715, 8.082, 3.81], [-1.905, 2.694, 3.81], [-1.922, 6.76, 5.793], [-5.72, 6.738, 5.712], [-1.91, 1.335, 5.695], [-3.816, 5.388, 5.728], [-7.615, 5.39, 5.693], [-0.024, 5.412, 5.686], [-0.043, 4.009, 7.536], [-3.799, 9.398, 7.572], [-3.837, 4.028, 7.623], [-5.724, 8.116, 7.612], [-1.964, 2.659, 7.628], [-1.903, 8.035, 7.823], [-0.115, 0.22, 9.206], [0.025, 5.449, 9.322], [-5.665, 6.705, 9.471], [-3.768, 5.312, 9.564], [1.816, 6.827, 9.557], [-1.903, 6.685, 9.842], [0.248, 3.748, 11.08], [-3.781, 10.023, 11.303], [-4.115, 3.94, 11.444], [-5.991, 7.343, 11.701], [-1.73, 7.425, 12.21], [0.376, 5.604, 12.447], [-3.465, 8.158, 12.544], [1.961, 4.463, 12.569], [-6.851, 5.938, 13.022], [-4.285, 5.77, 13.024], [-0.269, 3.151, 13.248], [-3.108, 3.156, 13.306], [-1.748, 5.23, 13.794], [2.166, 6.551, 13.92], [-1.772, 9.232, 14.049], [-5.512, 7.845, 14.069], [-0.239, 7.208, 14.672], [-3.143, 7.098, 14.752], [0.583, 4.481, 14.768], [-4.123, 9.868, 14.797], [-3.57, 4.465, 15.489], [-1.696, 3.147, 15.55], [-5.514, 5.834, 15.575], [0.191, 1.763, 15.579], [-5.013, 8.548, 16.391], [-1.256, 5.776, 16.318], [-2.199, 8.484, 16.364], [1.649, 5.865, 16.362], [-3.615, 6.479, 17.127], [0.21, 3.791, 17.14], [-3.59, 10.536, 17.152], [0.182, 7.844, 17.096], [-5.029, 4.466, 17.903], [-1.256, 1.758, 17.898], [-5.996, 7.163, 17.94], [-2.157, 4.486, 17.884], [-3.619, 8.502, 18.709], [0.203, 5.82, 18.706], [-1.708, 7.161, 18.712], [2.102, 4.475, 18.718], [-6.97, 5.82, 19.534], [-3.135, 3.104, 19.509], [-4.09, 5.81, 19.502], [-0.244, 3.142, 19.538], [-1.712, 9.193, 20.275], [2.102, 6.495, 20.324], [-5.496, 7.831, 20.328], [-1.707, 5.14, 20.28], [-3.103, 7.186, 21.047], [0.647, 4.427, 21.093], [-4.076, 9.883, 21.104], [-0.281, 7.157, 21.04]]}}], "notes_on_the_results": {"notes": ["in cell 1 the two interfaces together are rich in the semiconductor's anions, as the search could choose among a face's endings and add atoms; a real contact with fewer to draw on could have another barrier", "the search could add or remove atoms at the chemical potentials given, as if from a reservoir, and the interface energy includes what that gained; had the two crystals been their only source, with pure elements left over, the same cells would give 2.39 J/m², or less if those elements reacted in turn", "the calculated gap is 0.2 to 0.4 eV narrower than the measured one"]}, "run_times": ["structure search with the learned potential PET-MAD, 2 runs (142 to 191 atoms): 507 to 1,270 s each on 16 vCPUs (AMD EPYC, Intel Xeon).", "r²SCAN relaxation in our DFT code (142 atoms): 480 s on 16 vCPUs (Intel Xeon).", "r²SCAN single point in our DFT code (142 atoms): 867 s on 16 vCPUs (Intel Xeon)."]}